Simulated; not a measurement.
{"material": "amorphous SiO₂/largely crystalline HfO₂ with an oxide layer of 75% Rb and 25% Nb", "family": "dipole layers between amorphous silica and largely crystalline hafnia", "design": {"dopant": "Nb", "codopant": "Rb", "share": 75}, "added_cations_1e14_per_cm2": {"Nb": 1.81, "Rb": 5.44}, "method": "Learned potentials made this structure. NEP89 quenched the two films, and PET-MAD relaxed them, and then, with every mass set to 25 u, melted the middle of the stack at 5000 K, held it at 3200 K for 4.5 ps, cooled it to 1400 K in 9 ps and then to 100 K, and relaxed it. r²SCAN at 500 eV (PAW, Γ point, dipole correction) then relaxed it for up to 12 steps, towards 0.12 eV/Å. Atoms tagged 0 stayed where the potentials put them, and those tagged 2 moved as one body. The undoped stacks' and crystalline oxides' values were calculated beforehand in the DFT code, with the same PAW files. A threshold shift is the vacuum step of a blank, which is the same stack with a layer of HfO₂, less this stack's.", "check_against_measurements": "This method missed its check: for six elements, differences between mean shifts were 0.32 V off, where 0.25 was allowed and predicting no change gives 0.44. That supports a large change's direction, and not its size. The other quantities are unchecked. No measured shift was compared for Nb. No measured shift was compared for Rb.", "limits": "There is no silicon channel, gate metal or fixed charge, and the layer was put at the interface by hand. The potentials have no explicit long-range electrostatics. PET-MAD's energies favour large dipoles more than r²SCAN's do, so it probably exaggerates differences between layers. The slab's free faces can set its gap. The melt's height is fixed by an assumed volume for each oxide, which the added thickness mostly repeats.", "note": "This is one small glass. Its step scatters from glass to glass by 0.6 to 1.2 V, depending on the layer, so only the mean of many is a prediction. A state's shares are as the DFT code divides it among the atoms, and another division would give other shares.", "zero_of_the_shifts": "The blank only adds HfO₂ to HfO₂, which should shift nothing, yet its vacuum step lies 0.26 ± 0.05 V from that of the stack with no layer, for an unknown cause. So the zero of these shifts is unsure by about that much, and those from the blank were mostly more negative than the measured ones.", "threshold_shift_of_all_cells_V": {"mean": -1.664, "standard_error": 0.115, "cells": 126, "mean_from_the_stack_with_no_layer": -1.396}, "r2SCAN": {"vacuum_step_hafnia_less_silica_eV": 0.712, "slab_gap_eV": 2.692, "highest_filled_state_shares": {"O": 0.94, "Si": 0.0, "Hf": 0.06, "Rb": 0.0, "Nb": 0.0}, "lowest_empty_state_shares": {"O": 0.68, "Si": 0.31, "Hf": 0.0, "Rb": 0.01, "Nb": 0.0}, "threshold_shift_V": -2.573, "largest_force_left_eV_per_angstrom": 0.046, "dopants": {"Nb": {"effective_coordination_number": 4.35, "oxygen_bond_angstrom": 1.892, "share_of_its_oxygens_on_Si": 0.3, "share_of_its_oxygens_on_Hf": 0.7}, "Rb": {"effective_coordination_number": 5.25, "oxygen_bond_angstrom": 2.906, "share_of_its_oxygens_on_Si": 0.52, "share_of_its_oxygens_on_Hf": 0.61}}, "Si_O_Si_bridges": 42, "oxygens_on_one_Si": 11, "O_O_bonds": 0}, "structure_from_the_learned_potentials": {"cell_angstrom": [10.5, 10.5, 29.0], "elements": "O O O O Si O Si O O O O O Si O O Si Si Si O Si Si O O O Si O Si O O Si O O O Si O O O O O Si Si O O Si O O O O O Si Si O O O O O O Si Si O Si O O O Si Si O O Si O O Si O Hf Hf O O O O O O O O O O O O Hf O O Hf Hf O O O Hf Hf O O Hf O Hf Hf O Hf Hf Hf Hf O O Hf O Hf O O O O O O O O O O Hf O O O O Hf Hf Hf Hf O O O O Hf O Hf O O Hf O O O Rb Rb O Rb O O O O Nb Rb Rb Nb O Rb O", "tags": "0100111100100001010001101111000100100000111011001000101111110001101011012121122222111221122212221112111211211122221211112111212221121222222121111111111111111111", "positions_angstrom": [[7.958, 3.794, 7.371], [6.35, 8.264, 9.56], [5.118, 6.359, 5.071], [9.864, 5.05, 5.82], [1.406, 9.263, 9.495], [4.873, 9.729, 11.383], [4.33, 3.243, 10.142], [4.467, 0.66, 16.494], [9.252, 0.925, 7.522], [0.346, 1.408, 5.389], [4.156, 1.62, 10.411], [6.62, 9.999, 7.385], [1.799, 3.466, 8.333], [5.679, 4.941, 7.16], [5.818, 0.955, 5.212], [5.21, 8.392, 12.368], [1.825, 1.175, 6.067], [7.063, 7.199, 10.597], [1.164, 7.209, 6.278], [4.845, 2.131, 5.762], [5.746, 4.946, 5.527], [5.961, 3.511, 9.474], [10.015, 2.13, 11.729], [1.703, 10.051, 6.072], [4.006, 10.468, 10.234], [6.664, 5.62, 10.649], [10.274, 2.802, 13.177], [8.645, 7.068, 10.299], [5.318, 7.782, 7.4], [0.31, 5.913, 6.852], [3.46, 8.271, 5.726], [4.221, 7.128, 11.959], [8.858, 8.914, 8.551], [5.643, 9.071, 8.334], [6.72, 3.118, 11.987], [2.117, 8.838, 8.151], [7.311, 4.863, 5.062], [4.976, 3.59, 5.01], [1.847, 2.175, 7.355], [2.095, 8.552, 6.552], [9.609, 7.579, 9.137], [5.234, 8.975, 13.842], [8.777, 1.136, 9.857], [9.296, 1.217, 5.893], [1.052, 2.112, 13.879], [3.246, 3.667, 9.011], [4.357, 10.012, 8.652], [9.771, 6.56, 7.877], [6.746, 7.918, 12.008], [6.4, 3.652, 7.844], [5.002, 7.804, 5.8], [8.697, 2.614, 5.317], [0.504, 7.971, 9.919], [8.28, 0.032, 5.343], [0.537, 3.016, 9.4], [0.387, 10.464, 9.254], [4.161, 4.293, 11.337], [9.335, 0.01, 8.806], [5.006, 2.129, 16.946], [0.525, 6.948, 14.32], [6.719, 10.214, 5.748], [3.318, 1.574, 5.489], [5.481, 2.404, 7.273], [8.578, 3.773, 10.132], [9.662, 2.536, 10.204], [8.514, 4.124, 5.874], [2.494, 9.89, 10.523], [6.064, 8.851, 5.123], [7.119, 4.047, 10.827], [9.168, 2.664, 14.337], [1.253, 4.799, 7.584], [4.249, 5.532, 12.543], [6.294, 2.42, 22.166], [8.206, 9.319, 20.028], [7.759, 2.417, 23.558], [5.014, 7.658, 20.382], [10.188, 4.295, 20.336], [1.041, 5.92, 22.169], [1.041, 9.424, 22.166], [1.044, 2.423, 22.175], [9.017, 9.433, 21.968], [3.805, 7.674, 23.925], [5.056, 3.907, 20.421], [9.178, 9.54, 18.343], [7.94, 6.029, 18.071], [6.611, 4.165, 23.988], [3.768, 9.434, 21.969], [5.294, 9.23, 15.891], [1.772, 1.185, 16.41], [3.803, 4.172, 23.935], [5.181, 7.668, 22.459], [7.763, 5.917, 23.557], [4.746, 6.004, 18.437], [1.366, 7.672, 23.978], [9.019, 2.421, 21.976], [5.175, 0.67, 22.458], [9.721, 2.375, 19.668], [2.468, 7.968, 19.827], [4.934, 3.212, 15.826], [10.425, 0.673, 22.46], [10.388, 0.433, 20.366], [8.643, 5.575, 19.872], [0.89, 9.269, 19.487], [6.616, 7.668, 23.984], [0.081, 2.112, 15.883], [4.349, 9.482, 19.684], [7.764, 9.421, 23.554], [6.247, 2.445, 19.634], [7.785, 3.76, 19.77], [9.564, 0.437, 15.879], [2.513, 5.92, 23.554], [6.29, 9.419, 22.169], [2.512, 2.421, 23.563], [9.051, 4.172, 23.932], [4.208, 8.918, 17.75], [1.359, 0.67, 23.987], [0.818, 4.306, 15.641], [1.142, 9.034, 17.517], [7.92, 1.037, 19.625], [5.121, 0.789, 20.365], [9.05, 0.669, 23.933], [7.611, 7.375, 20.155], [6.538, 1.987, 17.612], [3.477, 6.237, 19.912], [6.608, 0.67, 23.984], [2.772, 5.287, 13.258], [3.801, 0.673, 23.931], [1.363, 4.174, 23.99], [10.428, 7.673, 22.456], [2.946, 2.744, 19.872], [8.181, 0.56, 17.354], [10.427, 4.169, 22.464], [9.412, 2.307, 17.637], [9.018, 5.923, 21.972], [9.055, 7.674, 23.925], [3.771, 5.918, 21.972], [2.512, 9.424, 23.553], [3.768, 2.425, 21.977], [5.175, 4.166, 22.463], [1.176, 2.35, 19.224], [6.292, 5.916, 22.173], [6.309, 7.221, 18.431], [2.447, 4.591, 19.789], [3.104, 9.198, 15.473], [6.442, 9.318, 18.941], [3.891, 5.69, 15.98], [9.187, 7.861, 16.124], [10.435, 4.417, 12.832], [7.268, 4.546, 15.258], [6.21, 7.579, 16.46], [5.388, 5.359, 13.568], [2.65, 0.026, 19.127], [10.174, 7.885, 20.314], [2.593, 10.107, 16.998], [1.312, 9.53, 13.474], [3.87, 2.206, 13.676], [1.056, 5.274, 14.096], [6.975, 10.256, 15.987], [7.468, 0.696, 13.25], [4.279, 2.516, 18.387]]}, "structure_after_r2SCAN": {"cell_angstrom": [10.5, 10.5, 29.0], "elements": "O O O O Si O Si O O O O O Si O O Si Si Si O Si Si O O O Si O Si O O Si O O O Si O O O O O Si Si O O Si O O O O O Si Si O O O O O O Si Si O Si O O O Si Si O O Si O O Si O Hf Hf O O O O O O O O O O O O Hf O O Hf Hf O O O Hf Hf O O Hf O Hf Hf O Hf Hf Hf Hf O O Hf O Hf O O O O O O O O O O Hf O O O O Hf Hf Hf Hf O O O O Hf O Hf O O Hf O O O Rb Rb O Rb O O O O Nb Rb Rb Nb O Rb O", "tags": "0100111100100001010001101111000100100000111011001000101111110001101011012121122222111221122212221112111211211122221211112111212221121222222121111111111111111111", "positions_angstrom": [[7.958, 3.794, 7.371], [6.371, 8.261, 9.535], [5.118, 6.359, 5.071], [9.864, 5.05, 5.82], [1.431, 9.268, 9.509], [4.958, 9.812, 11.343], [4.334, 3.293, 10.144], [4.713, 0.918, 16.378], [9.252, 0.925, 7.522], [0.346, 1.408, 5.389], [4.154, 1.666, 10.38], [6.62, 9.999, 7.385], [1.799, 3.466, 8.333], [5.679, 4.941, 7.16], [5.818, 0.955, 5.212], [5.321, 8.496, 12.343], [1.825, 1.175, 6.067], [7.094, 7.221, 10.589], [1.164, 7.209, 6.278], [4.845, 2.131, 5.762], [5.746, 4.946, 5.527], [5.959, 3.547, 9.45], [10.012, 2.216, 11.748], [1.703, 10.051, 6.072], [4.033, 10.511, 10.233], [6.674, 5.648, 10.62], [10.376, 3.026, 13.121], [8.671, 7.053, 10.288], [5.318, 7.782, 7.4], [0.31, 5.913, 6.852], [3.46, 8.271, 5.726], [4.342, 7.247, 11.874], [8.858, 8.914, 8.551], [5.643, 9.071, 8.334], [6.661, 3.115, 11.926], [2.117, 8.838, 8.151], [7.311, 4.863, 5.062], [4.976, 3.59, 5.01], [1.847, 2.175, 7.355], [2.095, 8.552, 6.552], [9.628, 7.587, 9.141], [5.379, 9.086, 13.806], [8.811, 1.144, 9.868], [9.296, 1.217, 5.893], [1.187, 2.371, 13.783], [3.247, 3.682, 8.993], [4.357, 10.012, 8.652], [9.771, 6.56, 7.877], [6.848, 8.0, 11.972], [6.4, 3.652, 7.844], [5.002, 7.804, 5.8], [8.697, 2.614, 5.317], [0.523, 7.978, 9.916], [8.28, 0.032, 5.343], [0.535, 3.025, 9.386], [0.409, 10.461, 9.226], [4.181, 4.405, 11.276], [9.348, 0.013, 8.815], [5.257, 2.366, 16.891], [0.538, 7.213, 14.054], [6.719, 10.214, 5.748], [3.318, 1.574, 5.489], [5.481, 2.404, 7.273], [8.565, 3.785, 10.113], [9.666, 2.564, 10.216], [8.514, 4.124, 5.874], [2.525, 9.919, 10.513], [6.064, 8.851, 5.123], [7.11, 4.075, 10.811], [9.304, 2.967, 14.316], [1.253, 4.799, 7.584], [4.34, 5.664, 12.48], [6.561, 2.604, 22.093], [8.462, 9.525, 19.962], [8.026, 2.602, 23.486], [5.284, 7.838, 20.295], [10.457, 4.489, 20.262], [1.308, 6.104, 22.096], [1.309, 9.609, 22.093], [1.311, 2.607, 22.103], [9.284, 9.617, 21.896], [4.072, 7.858, 23.852], [5.324, 4.103, 20.348], [9.387, 9.74, 18.247], [8.192, 6.223, 18.001], [6.878, 4.35, 23.915], [4.035, 9.618, 21.897], [5.505, 9.424, 15.851], [1.985, 1.471, 16.302], [4.071, 4.356, 23.863], [5.448, 7.852, 22.387], [8.031, 6.101, 23.485], [4.985, 6.201, 18.349], [1.634, 7.857, 23.905], [9.287, 2.605, 21.904], [5.442, 0.854, 22.385], [9.978, 2.576, 19.614], [2.751, 8.17, 19.732], [5.167, 3.486, 15.807], [10.692, 0.857, 22.388], [10.63, 0.615, 20.288], [8.919, 5.78, 19.81], [1.167, 9.476, 19.439], [6.884, 7.852, 23.911], [0.267, 2.384, 15.838], [4.61, 9.677, 19.626], [8.031, 9.606, 23.482], [6.506, 2.649, 19.576], [8.054, 3.961, 19.687], [9.778, 0.698, 15.757], [2.781, 6.104, 23.482], [6.558, 9.604, 22.097], [2.779, 2.606, 23.49], [9.318, 4.356, 23.859], [4.434, 9.192, 17.67], [1.627, 0.854, 23.914], [0.896, 4.644, 15.491], [1.381, 9.326, 17.457], [8.168, 1.231, 19.544], [5.384, 0.977, 20.292], [9.318, 0.854, 23.86], [7.883, 7.571, 20.091], [6.791, 2.197, 17.53], [3.741, 6.416, 19.848], [6.875, 0.854, 23.911], [2.872, 5.504, 13.198], [4.069, 0.857, 23.859], [1.63, 4.358, 23.917], [10.696, 7.857, 22.383], [3.187, 2.908, 19.816], [8.412, 0.762, 17.281], [10.695, 4.354, 22.391], [9.648, 2.519, 17.576], [9.285, 6.107, 21.899], [9.323, 7.858, 23.852], [4.038, 6.102, 21.899], [2.78, 9.609, 23.48], [4.036, 2.609, 21.905], [5.443, 4.351, 22.39], [1.423, 2.542, 19.135], [6.559, 6.1, 22.1], [6.561, 7.401, 18.387], [2.726, 4.765, 19.713], [3.294, 9.472, 15.43], [6.686, 9.502, 18.876], [3.983, 5.905, 15.938], [9.451, 8.017, 16.148], [10.544, 4.596, 12.635], [7.425, 4.908, 15.335], [6.411, 7.771, 16.409], [5.517, 5.46, 13.455], [2.911, 0.259, 19.083], [10.446, 8.078, 20.218], [2.832, 10.408, 16.951], [1.245, 9.913, 13.674], [4.016, 2.422, 13.73], [1.1, 5.542, 13.911], [7.204, 10.42, 15.935], [7.644, 0.913, 13.342], [4.527, 2.691, 18.333]]}, "run_times": ["melt and quench of 2 cells with the learned potential PET-MAD, 64 runs (160 atoms): 2,134 to 6,205 s each on 4 vCPUs (AMD EPYC, Intel Xeon).", "r²SCAN relaxation, 126 runs (160 atoms): 122 to 906 s each on 16 vCPUs (AMD EPYC, Intel Xeon).", "HSE06 single point, 4 runs (160 atoms): 405 to 897 s each on 16 vCPUs (AMD EPYC, Intel Xeon)."]}